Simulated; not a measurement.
{"formula": "Fe2RuBr8", "space_group": "C2/m", "property": "band gap", "method": {"name": "HSE06, without phonons or spin–orbit coupling", "program": "dft", "known_error": "In our tests on 44 magnetic insulators of 3d metals, HSE06 missed the measured gap, mostly an edge of absorption, by 0.7 eV on average, and was usually too wide."}, "notes": ["Whether the gap is direct is judged in the zone of the magnetic cell, which is twice as large as the crystal's primitive cell and folds its bands.", "HSE06 can hold up moments and open a false gap in a compound that is really a metal, as many with one d electron or a mixed valence are.", "An atomic sphere holds only a third to three quarters of a 4d or 5d ion's spin.", "The remaining notes are on the crystal's structure and ground state.", "r²SCAN+U+rVV10 can choose the wrong magnetic order, or give one to a crystal that really has none."], "caution": "The crystal's structure or ground state is in some doubt; see the notes after the results.", "structure": {"cell": {"a": 13.156, "b": 7.785, "c": 6.119, "beta": 90.88}, "sites": [["Fe", "4i", 0.162, 0, 0.6175], ["Ru", "2a", 0, 0, 0], ["Br", "4i", 0.1629, 0, 0.2237], ["Br", "4i", 0.333, 0, 0.706], ["Br", "8j", 0.0734, 0.2387, 0.7682]], "relaxed_in": "r²SCAN+U+rVV10 (U = 2.5 eV on Fe)", "starting_structure": "a calculated one from the Alexandria database"}, "values": {"band_gap_eV": 1.51, "gap_type": "direct", "least_direct_gap_eV": 1.51, "sizes_of_the_largest_moments_within_atomic_spheres_μB": {"Fe": 3.85, "Ru": 0.29, "Br": 0.16}}, "ground_state": {"method": "r²SCAN+U+rVV10", "program": "dft", "energy_above_hull_meV_per_atom": 90, "band_gap_eV": 0.4, "magnetic_order": "antiferromagnetic"}, "notes_on_the_results": {"notes": ["The remaining notes are on the crystal's structure and ground state.", "The crystal's relaxation moved far from the starting structure.", "The ground state leaves out spin–orbit coupling, which is strong on Ru, and can change or remove the moments, and with them the order and any gap."]}, "run_times": {"this_property": ["HSE06 single point with band energies (22 atoms, 18 k-points, bands at 6 k-points, spin-polarised): 80 s on 32 vCPUs (Intel Xeon)."]}}